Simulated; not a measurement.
{"formula": "UNp3N4", "space_group": "I4/mmm", "property": "magnetic ground state among collinear orders", "method": {"name": "r²SCAN", "program": "dft", "known_error": "On compounds of Ce, Yb and the actinides in our tests, it told rightly whether a magnet has a net moment or is an antiferromagnet in 29 of 41, and gave moments to 30 of 43 that have no magnetic order."}, "notes": ["The moments are spins alone, and a site's is that within a sphere whose radius is about 0.4 of its atom's shortest bond.", "A label such as Np1 counts that element's sites, in the structure's order.", "The values with spin–orbit coupling rest on a further run, with no atom moved and the spins started along c. All the others leave it out. A small change in an actinide's spin doesn't show that the coupling matters little.", "A partly filled 5f shell has several states in r²SCAN, and a calculation can end in one that is up to 0.1 eV per atom above the lowest, with another gap and another ranking of the magnetic orders. In our tests, r²SCAN's volumes for metals with moments on uranium, plutonium or americium ran from 6% too small to 15% too large. In our tests against measurement, r²SCAN bound U₂N₃ too strongly, by 0.12 to 0.15 eV per atom, though it had UN's formation energy right.", "The moments on uranium and neptunium are the spins alone, without the orbital moment, which opposes the spin and is usually as large or larger. The real moments on uranium and neptunium, and their order, may be quite different, and in many such metals they vanish.", "DFT can miss strong correlation in the 5f bands of uranium and neptunium, so the real states at the Fermi level may be quite different.", "r²SCAN can give a metal moments that are too large, or that the real one lacks, and can choose the wrong order."], "caution": "Some of these results are doubtful; see the notes after them.", "values": {"magnetic_order": "antiferromagnetic", "kind_of_order_is_decided_in_this_method": true, "net_moment_μB_per_formula_unit": 0.0, "site_moments_μB": {"U": [1.24, -1.24], "Np1": [2.84, -2.84], "Np2": [2.8, -2.8]}, "with_spin_orbit": {"sizes_of_spin_moments_μB": {"U": 0.79, "Np": 2.58}}, "without_it_on_the_same_k_points": {"sizes_of_spin_moments_μB": {"U": 1.23, "Np": 2.81}}, "list_of_orders": [{"order": "the ground state's order (spins opposed in half of the Np1–U pairs at 3.48 Å, half of the Np2–U pairs at 3.48 Å, all of the Np1–U pairs at 4.92 Å, all of the Np2–Np2 pairs at 4.92 Å and all of the U–U pairs at 4.92 Å)", "energy_meV_per_magnetic_atom": -12.3}, {"order": "spins opposed in half of the Np1–U pairs at 3.48 Å, half of the Np2–U pairs at 3.48 Å, none of the Np1–U pairs at 4.92 Å, all of the Np2–Np2 pairs at 4.92 Å and all of the U–U pairs at 4.92 Å", "energy_meV_per_magnetic_atom": -5.1}, {"order": "spins opposed in none of the Np1–U pairs at 3.48 Å, half of the Np2–U pairs at 3.48 Å, all of the Np1–U pairs at 4.92 Å, 1/3 of the Np2–Np2 pairs at 4.92 Å and none of the U–U pairs at 4.92 Å", "energy_meV_per_magnetic_atom": -3.0}, {"order": "parallel spins", "energy_meV_per_magnetic_atom": 0}]}, "structure": {"cell": {"a": 4.921, "c": 9.834}, "sites": [["U", "2a", 0, 0, 0], ["Np", "2b", 0, 0, 0.5], ["Np", "4d", 0, 0.5, 0.25], ["N", "4c", 0, 0.5, 0], ["N", "4e", 0, 0, 0.2441]], "relaxed_in": "r²SCAN", "starting_structure": "a guess, made by putting other elements into another crystal's structure, and relaxing or resizing it with learned potentials"}, "ground_state": {"method": "r²SCAN", "program": "dft", "energy_above_hull_meV_per_atom": 3}, "notes_on_the_results": {"notes": ["By their coarse meshes of k-points, the list's energies can be several meV off.", "Spins are opposed in half of the Np1–Np2 pairs at 3.48 Å and in half of the Np2–U pairs at 3.48 Å. The pairs that N bridges at over 140° are Np–N–U at 4.92 Å (180°), all opposed; Np–N–Np at 4.92 Å (177 to 180°), all opposed; and U–N–U at 4.92 Å (180°), all opposed.", "This is the lowest state found from 16 collinear starts. The list's distances and energies, per U or Np atom, are from rougher runs with fewer k-points, on the structure relaxed from parallel spins. With the two compared states relaxed and with the full k-points, this state lies 13.0 meV per U or Np atom below parallel spins. The list leaves out further states, from −2.5 up.", "In its magnetic order, a distortion strains the crystal by up to 0.7% and shifts atoms by up to 0.01 Å, which is averaged out in the structure that is given.", "Spin–orbit coupling takes the ground state's density of states at the Fermi level from 0.66 to 0.98 per eV per atom. So large a change may come from a sharp peak, and is then unreliable."]}}